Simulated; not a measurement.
{"property": "how strain changes a hop's barrier", "host": "WC-type TaN", "formula": "TaN", "defect": "S on a site of N paired with a vacancy of N", "symbol": "S_N–v_N", "method": "Plane-wave PAW DFT, in a supercell of 96 sites with 5×5×4 k-points, Methfessel–Paxton smearing of 0.2 eV and the defect's own symmetry, at 0 K and without vibrations, dispersion or spin–orbit coupling. The starts are the lowest form and the highest saddle of the lowest path for long-range travel that a search with elastic bands had found in r²SCAN, without strain and with an older build. That path keeps the vacancy within 4.2 Å of the guest. PBEsol relaxed the atoms to 0.005 eV/Å without strain, and to 0.01 at each strain of the series. The saddle, to twice those forces, came from a minimum-mode search on 2×2×2 k-points that tested its curvature and order once but not its ends, and was mostly followed by relaxations across that mode and our own Newton steps along it. r²SCAN and RPBE each moved the atoms again, without strain. Each method has its own lattice and elastic constants, and its cutoff's middle is 510 eV in PBEsol, 570 eV in r²SCAN and 510 eV in RPBE. Each relaxed cell was searched for lower electronic states of that symmetry. A strained one starts from the unstrained structure and magnetic order, so another form may come lower under strain. Dipoles come from the stress less the perfect supercell's, averaged over the defect's own symmetry.", "known_error": "This kind missed its check against measurements. The main methods missed five measured migration volumes, all small and four of them in metals, by 93% of their mean size on average, and one in its sign. PBEsol came within 15% on average of ten activation volumes of diffusion in Cu, Ag, Au and Al, but those are mostly the vacancy's formation. Five interstitials' anisotropies at rest in bcc metals came within 4% on average, though four were measured only as one range. No compound or saddle's anisotropy was checked. The k-mesh suits the barrier and the migration volume, in which its error mostly cancels, but is coarse for each state's own relaxation volume and dipole. ", "definitions": "Strain and stress are positive in tension. The conventional cell's a lies along x and its b in the plane of x and y, and tensors are listed as xx, yy, zz, yz, xz and xy. The elastic dipole is minus the formation energy's slope in the strain, with the atoms' chemical potentials fixed. The relaxation volume is that energy's slope in the pressure, where 1 Å³ is 6.24 meV/GPa. It's the crystal's change of volume at a fixed number of sites. An atom's listed neighbours are only its nearest, and may leave out bonds that are over about a tenth longer. So these volumes and the series leave out the new site that a vacancy's atom may take elsewhere, which its formation volume and enthalpy would include. The barrier is the saddle's energy over the lowest form's, which needn't lie beside it, and leaves out the defect's formation. The migration dipole is the saddle's less the mean over the lowest form's orientations, and a positive migration volume means that pressure raises the barrier. Under biaxial strain the crystal is a film on the named plane with a free face, and under uniaxial stress a bar along the named direction with free sides, both by linear elasticity. Slopes are for the printed orientation under each equivalent plane or direction. The series takes at each sign the one that lowers the energy most, as if the defect could turn, and does so for the form and the saddle separately, so it gives the easiest copy of this hop, which needn't be enough for long-range travel. The barrier's slopes hold only while a strain splits the lowest form's orientations by less than kT.", "notes": ["In this host the slopes under biaxial strain or uniaxial stress may depend on the k-mesh. In three of eight repeats on a finer k-mesh in non-cubic metals, a single defect's slope under biaxial strain or uniaxial stress moved by 12 to 17%, while its volume held.", "Another form lay within 0.15 eV of the lowest, and could fall below it under strain.", "Without strain, one such path runs only within one plane, or any equivalent one, and the search found none as low that spreads further."], "host_crystal": {"space_group": "P-6m2", "a_b_c_Å": {"PBEsol": [2.924, 2.924, 2.871], "r²SCAN": [2.936, 2.936, 2.885], "RPBE": [2.964, 2.964, 2.913]}, "volume_per_atom_Å3": {"PBEsol": 10.63, "r²SCAN": 10.77, "RPBE": 11.08}, "bulk_modulus_GPa": {"PBEsol": 359, "r²SCAN": 356, "RPBE": 319}, "elastic_constants_in_PBEsol_GPa": {"C11": 666, "C12": 216, "C13": 156, "C33": 852, "C44": 254, "C66": 225}}, "lowest_form": {"structure_in_PBEsol": {"point_group_within_0.04_Å": "3m", "in_words": "One S has 6 Ta at 2.31 to 2.33 Å, and lies on a site of N, which in the perfect crystal has 6 neighbours at a mean 2.22 Å. A site of N, which in the perfect crystal has 6 neighbours at a mean 2.22 Å, is empty, with 6 Ta at 2.23 to 2.27 Å from its middle.", "nearest_atoms_Å": ["S 0.00 0.00 1.41", "Ta -1.47 0.85 -2.86", "Ta 1.47 0.85 -2.86", "Ta 0.00 -1.70 -2.86", "Ta -1.56 0.90 -0.03", "Ta 1.56 0.90 -0.03", "Ta 0.00 -1.81 -0.03", "Ta 1.53 0.88 2.94", "Ta 0.00 -1.76 2.94", "Ta -1.53 0.88 2.94"]}, "change_in_the_cell's_moment_μB": {"PBEsol": 0.0, "r²SCAN": 1.5, "RPBE": 1.3}, "guest's_moment_μB": {"PBEsol": 0.0, "r²SCAN": 0.0, "RPBE": 0.0}, "Bader_charges_and_volumes_in_PBEsol": "S -1.28 e and 13.6 Å³; the perfect host's N -1.57 e and 9.6 Å³; the perfect host's Ta +1.57 e and 11.6 Å³", "elastic_dipole_eV": {"PBEsol": [19.4, 19.4, 20.1, 0.0, 0.0, 0.0], "r²SCAN": [21.4, 21.4, 19.4, 0.0, 0.0, 0.0], "RPBE": [19.2, 19.2, 18.7, 0.0, 0.0, 0.0]}, "relaxation_volume_Å3": {"PBEsol": 8.8, "r²SCAN": 9.4, "RPBE": 9.6}}, "saddle": {"structure_in_PBEsol": {"point_group_within_0.04_Å": "mm2", "in_words": "One S has 1 N at 2.21 Å and 6 Ta at 2.25 to 2.35 Å, and lies 0.18 Å from a site of N, which in the perfect crystal has 6 neighbours at a mean 2.22 Å. One N lies between the sites, with 2 Ta at 2.00 Å and 1 S at 2.21 Å. A site of N, which in the perfect crystal has 6 neighbours at a mean 2.22 Å, is empty, with 6 Ta at 2.19 to 2.25 Å from its middle. A second has the same distances.", "nearest_atoms_Å": ["S -1.65 0.95 0.00", "N 0.26 -0.15 0.00", "Ta 1.42 -0.82 -1.48", "Ta 1.42 -0.82 1.48", "Ta 0.03 1.71 1.46", "Ta -1.46 -0.88 1.46", "Ta 0.03 1.71 -1.46", "Ta -1.46 -0.88 -1.46", "Ta -0.04 -3.40 -1.44", "Ta 2.92 1.74 1.44", "Ta -3.10 1.79 -1.51", "Ta -0.04 -3.40 1.44", "Ta -3.10 1.79 1.51", "Ta 2.92 1.74 -1.44"]}, "Bader_charges_and_volumes_in_PBEsol": "S -1.15 e and 12.5 Å³; N -1.59 e and 9.5 Å³", "elastic_dipole_eV": {"PBEsol": [27.5, 20.5, 24.5, 0.0, 0.0, -6.0], "r²SCAN": [28.8, 23.0, 27.0, 0.0, 0.0, -5.0], "RPBE": [27.0, 21.4, 24.9, 0.0, 0.0, -4.9]}, "relaxation_volume_Å3": {"PBEsol": 10.8, "r²SCAN": 11.8, "RPBE": 12.2}}, "hop": {"largest_moves_between_its_ends": "N by (1.5, 2.6, 0.0) Å", "barrier_eV": {"PBEsol": 4.52, "r²SCAN": 5.03, "RPBE": 4.4}, "migration_dipole_eV": {"PBEsol": [8.1, 1.1, 4.4, 0.0, 0.0, -6.0], "r²SCAN": [7.4, 1.6, 7.7, 0.0, 0.0, -5.0], "RPBE": [7.7, 2.1, 6.1, 0.0, 0.0, -4.9]}, "migration_volume_Å3": {"PBEsol": 2.0, "r²SCAN": 2.5, "RPBE": 2.6}, "slopes_of_the_barrier": {"meV_per_%_of_biaxial_strain": {"(0 0 1)": {"PBEsol": -76, "r²SCAN": -64, "RPBE": -78}}, "meV_per_%_of_strain_under_uniaxial_stress": {"[1 0 0], [0 1 0]": {"PBEsol": -72, "r²SCAN": -60, "RPBE": -64}, "[1 1 0]": {"PBEsol": 64, "r²SCAN": 52, "RPBE": 45}}}, "classical_rates_with_an_assumed_prefactor_of_1e13_per_s": {"at_400_°C": {"log10_of_hops_per_s": {"PBEsol": -20.9, "r²SCAN": -24.7, "RPBE": -19.9}, "factor_at_1_GPa_of_pressure": {"PBEsol": 0.8, "r²SCAN": 0.77, "RPBE": 0.75}, "range_of_the_methods_in_decades": 4.7}}}, "agreement_of_the_methods": "Each of the defect's volumes and slopes has 3 methods. Of the 6 that aren't close to zero, they agree on every sign, and their range is a median 17% of the largest size. With PBEsol on 6×6×6 k-points, the migration volume is 2.0 Å³ against 2.0, which differs by 0% of the host's volume per atom. Its dipole's components change by up to 0.1 eV and its principal values by 0.1, of at most 11.6. The barrier there is 4.53 eV against 4.52, a change of 0.1%.", "series_in_PBEsol": {"hydrostatic_pressure": {"volume_change_%": [-1.5, 0.0, 1.5], "pressure_GPa": [5.57, 0.0, -5.19], "lowest_form": {"mean_distance_from_S_to_its_6_nearest_Ta_Å": [2.312, 2.324, 2.337], "mean_distance_from_an_empty_site_of_N_to_its_neighbours_Å": [2.236, 2.251, 2.266]}, "saddle": {"mean_distance_from_S_to_its_1_nearest_N_Å": [2.189, 2.208, 2.228], "mean_distance_from_an_empty_site_of_N_to_its_neighbours_less_any_that_has_left_its_site_Å": [2.214, 2.227, 2.24]}, "barrier_eV": [4.592, 4.525, 4.455]}, "biaxial_strain_on_(0 0 1)": {"strain_%": [-2.0, -1.0, 0.0, 1.0, 2.0], "stress_GPa": [-17.87, -8.59, 0.0, 7.93, 15.24], "volume_change_per_unit_strain": 1.63, "lowest_form": {"mean_distance_from_S_to_its_6_nearest_Ta_Å": [2.3, 2.312, 2.324, 2.338, 2.352], "mean_distance_from_an_empty_site_of_N_to_its_neighbours_Å": [2.222, 2.236, 2.251, 2.267, 2.282]}, "saddle": {"mean_distance_from_S_to_its_1_nearest_N_Å": [2.167, 2.187, 2.208, 2.23, 2.252], "mean_distance_from_an_empty_site_of_N_to_its_neighbours_less_any_that_has_left_its_site_Å": [2.21, 2.218, 2.227, 2.237, 2.247]}, "barrier_eV": [4.656, 4.596, 4.525, 4.444, 4.36]}, "uniaxial_stress_along_[1 0 0]_unless_another_is_named": {"strain_%": [-1.0, 0.0, 1.0], "stress_GPa": [-6.01, 0.0, 5.63], "volume_change_per_unit_strain": 0.58, "lowest_form": {"mean_distance_from_S_to_its_6_nearest_Ta_Å": [2.32, 2.324, 2.329], "mean_distance_from_an_empty_site_of_N_to_its_neighbours_Å": [2.246, 2.251, 2.256]}, "saddle": {"direction": ["[1 1 0]", null, "[1 0 0]"], "mean_distance_from_S_to_its_1_nearest_N_Å": [2.208, 2.208, 2.22], "mean_distance_from_an_empty_site_of_N_to_its_neighbours_less_any_that_has_left_its_site_Å": [2.223, 2.227, 2.229]}, "barrier_eV": [4.461, 4.525, 4.453]}}, "run_times": ["PBEsol relaxation and search for lower states of the perfect supercell, in the DFT code, 2 runs (96 atoms): 102 to 405 s each on 32 vCPUs (AMD EPYC, Intel Xeon).", "PBEsol relaxation and search for lower states, in the DFT code, 2 runs (95 atoms): 966 to 1,933 s each on 32 vCPUs (AMD EPYC).", "PBEsol relaxations and searches for lower states under strain of the perfect supercell, in the DFT code, 4 runs (96 atoms): 244 to 981 s each on 32 vCPUs (AMD EPYC, Intel Xeon).", "PBEsol relaxations and searches for lower states under strain, in the DFT code, 3 runs (95 atoms): 1,258 to 2,990 s each on 32 vCPUs (AMD EPYC).", "PBEsol saddle search, in the DFT code (95 atoms): 1,033 s on 32 vCPUs (Intel Xeon).", "PBEsol saddle search and search for lower states, in the DFT code, 2 runs (95 atoms): 697 to 1,095 s each on 32 vCPUs (Intel Xeon).", "PBEsol saddle searches and searches for lower states under strain, in the DFT code, 3 runs (95 atoms): 1,363 to 3,432 s each on 32 vCPUs (AMD EPYC, Intel Xeon).", "r²SCAN relaxation and search for lower states of the perfect supercell, in the DFT code (96 atoms): 177 s on 32 vCPUs (AMD EPYC).", "r²SCAN relaxation and search for lower states, in the DFT code (95 atoms): 2,641 s on 32 vCPUs (Intel Xeon).", "r²SCAN saddle search and search for lower states, in the DFT code (95 atoms): 850 s on 32 vCPUs (AMD EPYC).", "RPBE relaxation and search for lower states of the perfect supercell, in the DFT code (96 atoms): 99 s on 32 vCPUs (AMD EPYC).", "RPBE relaxation and search for lower states, in the DFT code (95 atoms): 527 s on 32 vCPUs (AMD EPYC).", "RPBE saddle search and search for lower states, in the DFT code (95 atoms): 1,476 s on 32 vCPUs (Intel Xeon)."]}